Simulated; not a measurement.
{"formula": "Cu2InS3", "space_group": "Cc", "property": "relaxed structure and formation energy", "method": {"name": "r²SCAN", "program": "dft", "known_error": "On compounds other than oxides and halides in our tests, it missed measured formation enthalpies by 0.06 eV per atom and volumes by 1.6% on average. Its competing phases and elements may have used one too. Put on one zero, their energies agreed within 0.13 meV per atom in nine of ten, but about one magnetic run in fifty ended in another state."}, "notes": ["A learned potential took the relaxation's first steps, and DFT finished it. No distortion of lower symmetry was looked for, except any that an order of spins or orbitals brings, so the crystal may be unstable against one.", "The hull is built from a list of measured and predicted phases of these elements, in the same method. Most of those were relaxed by a learned potential and then loosely by DFT, which in a few left the potential's cell as it was.", "In our tests the cohesive energies of 22 transition metals missed by 0.4 eV per atom on average, and a compound carries its elements' errors in proportion.", "The states at the Fermi level are averaged over about 0.1 eV.", "A label such as Cu1 counts that element's sites, in the structure's order.", "The formation energy is relative to fcc Cu, tetragonal In and orthorhombic S₈."], "values": {"formation_energy_eV_per_atom": -0.533, "energy_above_hull_meV_per_atom": 0, "cohesive_energy_eV_per_atom": 3.71, "band_gap_eV": 0.0, "states_at_fermi_level_per_eV_per_atom": 0.49, "unenhanced_sommerfeld_coefficient_mJ_per_K2_per_mol_of_atoms": 1.15, "density_g_per_cm3": 4.72, "volume_Å3_per_atom": 19.81, "magnetic_order": "none", "dimensions_of_bonding": 3, "is_polar": true, "nearest_neighbours_Å": {"Cu–S": 2.26, "In–S": 2.46}, "neighbours": {"Cu1": "4 S (1 at 2.26, 2 at 2.27 and 1 at 2.32 Å) [CuS₄ tetrahedron, angles 103 to 115°]", "Cu2": "4 S (2 at 2.27, 1 at 2.28 and 1 at 2.31 Å) [CuS₄ tetrahedron, angles 107 to 115°]", "In": "4 S at 2.46 to 2.51 Å [InS₄ tetrahedron, angles 103 to 113°]", "S1": "2 Cu at 2.31 and 2.32 Å and 2 In at 2.49 and 2.51 Å", "S2": "3 Cu (2 at 2.27 and 1 at 2.28 Å) and 1 In at 2.46 Å", "S3": "3 Cu (1 at 2.26 and 2 at 2.27 Å) and 1 In at 2.47 Å"}, "shortest_distances_of_other_pairs_Å": {"Cu–In": 3.73, "Cu–Cu": 3.75, "In–In": 3.92}, "lowest_mixture_of_other_formulas": [{"formula": "Cu5In2S7", "space_group": "C2", "share_of_atoms": 0.778, "formation_energy_eV_per_atom": -0.498, "structure_is_by_analogy": true}, {"formula": "CuInS2", "space_group": "I-42d", "share_of_atoms": 0.222, "formation_energy_eV_per_atom": -0.64, "structure_is_from": "the Materials Project"}], "energy_above_that_mixture_meV_per_atom": -4}, "structure": {"cell": {"a": 6.645, "b": 11.49, "c": 6.598, "beta": 109.32}, "sites": [["Cu", "4a", 0, 0.0809, 0], ["Cu", "4a", 0.0132, 0.2457, 0.5015], ["In", "4a", 0.0154, 0.4081, 0.0115], ["S", "4a", 0.3698, 0.0927, 0.1112], ["S", "4a", 0.374, 0.2655, 0.6374], ["S", "4a", 0.4085, 0.4164, 0.1377]], "relaxed_in": "r²SCAN", "before_relaxation": {"source": "a calculated one from the Alexandria database", "space_group": "Cc", "cell": {"a": 6.712, "b": 11.57, "c": 6.664, "beta": 109.52}, "sites": [["Cu", "4a", 0, 0.0809, 0], ["Cu", "4a", 0.0132, 0.2459, 0.5016], ["In", "4a", 0.0155, 0.4084, 0.0121], ["S", "4a", 0.3689, 0.0933, 0.1113], ["S", "4a", 0.3738, 0.2656, 0.6377], ["S", "4a", 0.4089, 0.4164, 0.138]]}}, "notes_on_the_results": {"notes": ["Through its 4 S, each Cu shares corners with 7 Cu (Cu–S–Cu 112 to 117°) and 5 In. Through its 4 S, In shares corners with 10 Cu and 2 In (In–S–In 103°).", "Another structure of this formula, one from Alexandria in space group Fdd2, lies 1 meV per atom below the crystal, which counts as a tie, and has nearly the same volume.", "No lower state came from starting with parallel or opposed spins."]}, "run_times": {"relaxation_and_ground_state": ["The learned potential PET-MAD, first guess at the structure, which DFT may not use (12 atoms): 14 s on 4 vCPUs (Intel Xeon).", "r²SCAN single point, 3 runs (12 atoms): from 24 s (160 k-points, light settings) to 27 s (135 k-points, light settings) on 4 vCPUs (AMD EPYC), summing to 78 s.", "r²SCAN single point, 9 runs: from 15 s (12 atoms, 135 k-points, spin-polarised, light settings) to 30 s (24 atoms, 80 k-points, spin-polarised, light settings) on 16 vCPUs, summing to 3.4 min.", "r²SCAN relaxation (12 atoms, 180 k-points, 5 steps): 25 s on 16 vCPUs (AMD EPYC).", "r²SCAN single point with band energies (12 atoms, 192 k-points, bands at 282 k-points): 39 s on 16 vCPUs (AMD EPYC).", "Together these used 78 vCPU-minutes."]}}